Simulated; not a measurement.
{"formula": "Ca2Au3", "space_group": "Immm", "property": "Mössbauer parameters", "of": {"nucleus": "197Au"}, "method": {"name": "r²SCAN", "program": "dft", "known_error": "Those of linear gold(I) were 11 to 38% too small, and those of square-planar gold(III) up to 1.9 mm/s off, most of all where the measured one is near zero."}, "notes": ["Spin–orbit coupling is left out, which can move the gradients at and beside Au. In our tests it moved some heavy elements' by next to nothing, and Bi's in Bi₂Se₃ by over half.", "The line was fitted to shifts from −1.47 to +2.45 mm/s, so one outside that range may be further off."], "structure": {"cell": {"a": 4.223, "b": 6.626, "c": 8.258}, "sites": [["Ca", "4i", 0, 0, 0.2842], ["Au", "2b", 0, 0.5, 0.5], ["Au", "4g", 0, 0.2905, 0]], "relaxed_in": "r²SCAN", "starting_structure": "a calculated one from the Alexandria database"}, "values": {"sites": {"Au1": {"isomer_shift_mm_per_s": null, "quadrupole_splitting_mm_per_s": 3.28, "Vzz_1e21_V_per_m2": 30.1, "asymmetry": 0.41, "Vzz_axis": "along c"}, "Au2": {"isomer_shift_mm_per_s": null, "quadrupole_splitting_mm_per_s": 3.73, "Vzz_1e21_V_per_m2": 34.4, "asymmetry": 0.36, "Vzz_axis": "along c"}}}, "ground_state": {"method": "r²SCAN", "program": "dft", "energy_above_hull_meV_per_atom": 12, "magnetic_order": "none"}, "notes_on_the_results": {"notes": ["The parameters are for atoms at rest. Velocities are for the γ ray of 77.3 keV. The splitting has the sign of eQVzz, for the ground level's tabulated quadrupole moment Q of +547 mb (Stone, IAEA, INDC(NDS)-0833, 2021). A site's number counts its element's sites in the structure's order.", "At Au1 the isomer shift comes out as +4.00 mm/s.", "At Au2 the isomer shift comes out as +5.57 mm/s.", "By Löwdin's projections in the DFT code, Au1's d orbitals hold 9.73 electrons, and dxy + dx²−y² − (dxz + dyz)/2 − dz² is −0.02, with z along the axis of Vzz; Au2's d orbitals hold 9.71 electrons, and dxy + dx²−y² − (dxz + dyz)/2 − dz² is +0.01, with z along the axis of Vzz. These counts move charge from anions to cations, so they compare only between sites with like neighbours, and to about 0.03 electron. A positive imbalance makes Vzz more positive, but uneven p orbitals, which aren't counted, often outweigh it.", "The isomer shift is against a source in Pt, from the density at the nucleus by a straight line that is fitted to the measured shifts of 12 sites. It misses those by nearly a fifth of their range, so the shift isn't given as a value."]}, "run_times": {"this_property": ["r²SCAN single point with electric field gradients (5 atoms, 3,600 k-points): 2.1 min on 4 vCPUs (Intel Xeon).", "r²SCAN single point with electric field gradients on a coarser k-mesh as a check (5 atoms, 1,728 k-points): 30 s on 4 vCPUs (Intel Xeon).", "r²SCAN single point (5 atoms, 768 k-points): 20 s on 4 vCPUs (AMD EPYC).", "Together these used 12 vCPU-minutes."]}}